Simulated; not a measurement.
{"formula": "BaCaAu4", "space_group": "P6/mmm", "property": "optical response and colour of a metal", "method": {"name": "r²SCAN", "program": "dft", "known_error": "In our tests on 21 metals, its reflectance near 633 nm missed the measured one by 4 percentage points in the median, but by 19 to 28 in copper, TiN and AuAl₂, and in an earlier test by 38 in VN."}, "notes": ["The spectrum is that of independent particles, without local fields or spin–orbit coupling. The free electrons' damping isn't calculated, but taken as 0.1 eV. The transitions between bands are smeared by 0.1 eV, and their lifetimes, which would smooth peaks and dips, are left out.", "A reflectance is a flat surface's at normal incidence, and the colour is that of its mirror reflection in daylight. They and ε are means over polarisations. The film is free-standing and has that mean ε, and the sunlight is AM1.5G. The sphere is far smaller than the wavelength, and a value for a range is a mean over photon energy. The dip is the lowest clear local minimum from 390 to 750 nm, and its place is only rough.", "r²SCAN puts the filled d bands of Au too high, so any transitions from them begin too low, in a true metal by some tenths of an eV.", "The lowest plasmon is taken as the first energy at which ε₁ rises through zero with an ε₂ under 2, or under 5 if that zero is sharp. The strongest peak of energy loss can lie far higher."], "structure": {"cell": {"a": 4.766, "c": 7.752}, "sites": [["Ba", "1a", 0, 0, 0], ["Ca", "1b", 0, 0, 0.5], ["Au", "4h", "1/3", "2/3", 0.2915]], "relaxed_in": "r²SCAN", "starting_structure": "a calculated one from the Alexandria database"}, "values": {"unscreened_plasma_energy_of_free_electrons_eV": 4.54, "least_unscreened_plasma_energy_over_polarisations_eV": 3.09, "polarisation_of_plasmon_and_onset": "across c", "lowest_plasmon_eV": 7.65, "interband_onset_eV": null, "reflectance_percent": {"450 nm": 42, "550 nm": 51, "633 nm": 46, "650 nm": 46}, "permittivity_at_633_nm": {"ε1": -1.1, "ε2": 13}, "dip_in_reflectance": {"wavelength_nm": 400, "reflectance_percent": 31}, "interband_ε2": {"0.5 eV": 45, "0.75 eV": 19, "1 eV": 7.0, "1.25 eV": 5.9, "1.5 eV": 10, "2 eV": 13, "3 eV": 6.7, "5 eV": 5.3}, "plasmonic_quality_−ε1/ε2_at_633_nm": 0.08, "colour_CIELAB": {"L*": 76, "a*": -7, "b*": 8, "C*": 11}, "sunlight_absorbed_by_an_opaque_piece_percent": 47, "daylight_through_a_10_nm_film_percent": 39, "width_of_hyperbolic_range_eV": 0.0, "absorption_of_a_small_sphere_in_water_um2_per_um3": {"400 to 700 nm": 24, "700 to 1350 nm": 12}, "mean_interband_ε2_from_800_to_2500_nm": 15}, "ground_state": {"method": "r²SCAN", "program": "dft", "energy_above_hull_meV_per_atom": 0, "magnetic_order": "none"}, "notes_on_the_results": {"notes": ["The free electrons' plasma energy is 4.54 eV (5.1 across c and 3.1 along c). The plasmon is given for light polarised across c, where the crystal conducts best. That polarisation's ε₁ first rises through zero at 1.36 eV, but with an ε₂ of 11 that is too damped to count as a plasmon. The lowest zero that is sharp, or has little loss, is the plasmon at 7.65 eV. By axis, the lowest plasmons are: 7.65 eV (a zero at 1.36 eV is too damped) across c and none under 8 eV (a zero at 1.46 eV is too damped) along c.", "Up to 8 eV, the mean ε₂ of the transitions between bands has local peaks of 14 at 1.8 eV and 9.1 at 3.6 eV. For light polarised across c, the ε₂ of the transitions between bands is already over 1 at 0.3 eV, the lowest energy that is looked at, so no onset is given. A clear window, in which it stays under 1 just above the plasmon, is looked for only where the plasmon lies under 5 eV.", "At 633 nm, by axis, ε is −4.8 + 18i across c and 6.4 + 4.0i along c. Depending on the polarisation, it reflects 58% across c and 24% along c, a contrast of 34 points.", "Between 0.5 and 5 eV, a small sphere of it in water absorbs with its most prominent peak at 2.79 eV, where its cross-section for each volume is 42 μm² per μm³ and ε is −2.4 + 5.0i for the polarisation that absorbs most. By 5 eV that cross-section has risen further, to 91. The sphere's plasmon needs ε₁ near −3.5 and a small ε₂.", "From 1.72 eV to 3.00 eV, ε₁ is negative for one polarisation and positive for another, and that is the widest of several such stretches. But to count as hyperbolic it has to be larger in size than ε₂ in both, and no such range is 0.05 eV wide. Within that stretch it comes nearest at 2.44 eV, where ε is −6.5 + 8.2i across c and 6.8 + 6.9i along c."]}, "run_times": {"this_property": ["r²SCAN single point with independent-particle optics (6 atoms, 486 k-points, 103 bands, k·p interpolation between the k-points): 55 s on 4 vCPUs (AMD EPYC)."]}}